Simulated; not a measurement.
{"formula": "HfVSn4", "space_group": "I4/mcm", "property": "electric field gradients and quadrupole couplings", "method": {"name": "r²SCAN", "program": "dft", "known_error": "In our tests on 74 crystals, none a known magnet or with a U, 83 quadrupole couplings lay typically 10% from the measured ones, but small ones can be far off, and in four salts with nearly degenerate d orbitals Fe's Mössbauer splittings were mostly 1.6 to 3 times too large."}, "notes": ["The gradients are for atoms at rest. Vzz is the tensor's principal value of largest size. A coupling is the size of eQVzz/h, for the isotope's tabulated quadrupole moment Q (Stone, IAEA, INDC(NDS)-0833, 2021).", "Spin–orbit coupling is left out, which can move the gradients at and beside Hf and Sn. In our tests it moved some heavy elements' by next to nothing, and Bi's in Bi₂Se₃ by over half.", "The gradients are those of the magnetic state, whose order, uneven filling of the orbitals or slight distortion can give a site a gradient or an asymmetry that the structure's symmetry forbids. Where it makes a site's atoms differ, the largest is given. An NQR line leaves out the hyperfine field of that order, which would split it.", "The remaining notes are on the crystal's structure and ground state.", "r²SCAN puts grey tin, the reference for Sn, about 0.1 eV per atom too far below white tin, the metal (against the real difference in Mehl et al., arXiv:2010.07168). So a metal's formation energy can be about 0.1 eV too high for each Sn atom, as our fit to measured intermetallics also finds, with a wide scatter. That changes its energy above the hull only where elemental Sn is a competing phase.", "r²SCAN can give a metal moments that are too large, or that the real one lacks, and can choose the wrong order."], "caution": "Some of these results are doubtful; see the notes after them.", "structure": {"cell": {"a": 6.864, "c": 11.528}, "sites": [["Hf", "4c", 0, 0, 0], ["V", "4a", 0, 0, 0.25], ["Sn", "16l", 0.1575, 0.6575, 0.1372]], "relaxed_in": "r²SCAN", "starting_structure": "a calculated one from the Alexandria database"}, "values": {"sites": {"Hf": {"Vzz_1e21_V_per_m2": -27.0, "asymmetry": 0.0, "isotope": "177Hf", "quadrupole_coupling_size_MHz": 2201, "highest_NQR_line_MHz": 472}, "V": {"Vzz_1e21_V_per_m2": -2.43, "asymmetry": 0.0, "Vzz_axis": "along c (towards a neighbouring Hf)", "isotope": "51V", "quadrupole_coupling_size_MHz": 3.06, "highest_NQR_line_MHz": 0.656}, "Sn": {"Vzz_1e21_V_per_m2": -20.6, "asymmetry": 0.21}}}, "ground_state": {"method": "r²SCAN", "program": "dft", "energy_above_hull_meV_per_atom": 105, "magnetic_order": "ferromagnetic"}, "notes_on_the_results": {"notes": ["By Löwdin's projections, V's d orbitals hold 4.00 electrons, and dxy + dx²−y² − (dxz + dyz)/2 − dz² is −0.09, with z along the axis of Vzz. These counts move charge from anions to cations, so they compare only between sites with like neighbours, and to about 0.03 electron. A positive imbalance makes Vzz more positive, but uneven p orbitals, which aren't counted, often outweigh it.", "At Hf and Sn, a coarser mesh of k-points may change the gradient by up to a quarter, or by 0.04 × 10²¹ V/m² where it is small."]}, "run_times": {"this_property": ["r²SCAN single point with electric field gradients, 2 runs (12 atoms, spin-polarised): 49 s (7×7×7 k-mesh) and 86 s (800 k-points) on 16 vCPUs (Intel Xeon).", "r²SCAN single point (12 atoms, 400 k-points, spin-polarised): 52 s on 16 vCPUs (Intel Xeon).", "Together these used 50 vCPU-minutes."]}}